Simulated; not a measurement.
{"formula": "Cs2Tl3Bi", "space_group": "C2/c", "property": "Bader charges", "method": {"name": "r²SCAN, with Bader's analysis of the density", "program": "our DFT code", "known_error": "In our tests on over 100 crystals, our DFT code's and VASP's mean charges of an element differed by 0.01 e in the median, and by about 0.3 e at most, in perchlorates, where our DFT code's match a calculation with all the electrons."}, "notes": ["Sites are numbered by element in the order of the structure's list, and are given only where an element's atoms differ by 0.05 e or more.", "A Bader charge is not an oxidation state: in a salt it's usually smaller, and in an alloy it also counts how the atoms share the space.", "Our own script averages the atoms' charges, and gives any maximum of the density on a bond between two like atoms of a non-metal or metalloid to those atoms.", "Electrons between the atoms, as in an electride, count as an atom's unless the density has a maximum there.", "The values leave out spin–orbit coupling."], "values": {"mean_charges_e": {"Cs": 0.7, "Tl": -0.23, "Bi": -0.71}, "charges_of_unlike_sites_e": {"Tl1": -0.29, "Tl2": -0.21}, "mean_basin_volumes_Å3": {"Cs": 45.0, "Tl": 43.0, "Bi": 50.2}}, "structure": {"cell": {"a": 15.106, "b": 8.135, "c": 9.195, "beta": 107.64}, "sites": [["Cs", "8f", 0.1606, 0.0052, 0.0813], ["Tl", "4e", 0, 0.3075, 0.25], ["Tl", "8f", 0.1188, 0.4964, 0.5584], ["Bi", "4e", 0, 0.6954, 0.25]], "relaxed_in": "r²SCAN", "starting_structure": "a calculated one from the Alexandria database"}, "ground_state": {"method": "r²SCAN", "program": "our DFT code", "energy_above_hull_meV_per_atom": 25, "magnetic_order": "none"}, "run_times": {"this_property": ["Our DFT code, r²SCAN single point with Bader charges (12 atoms, 180 k-points): 32 s on 16 vCPUs (Intel Xeon)."]}}